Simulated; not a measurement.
{"formula": "MgCdO2", "space_group": "Cm", "property": "point defect", "of": {"defect": "interstitial O"}, "method": {"name": "r²SCAN supercell at one k-point, searched from several starting structures in PBEsol, corrected for its size, and set against HSE06's band edges", "program": "VASP 6.6.1, with our DFT code for the band edges and the permittivity, and pydefect 0.10.1 for the correction"}, "notes": ["Charges from +2 to −2 were calculated, in a supercell of 72 atoms whose images lie 10.1 Å apart. There, at one mean-value k-point, away from Γ, VASP relaxed 17 defect structures with PBEsol, and then, with r²SCAN, the best at each charge that the defect held. A relaxation stops, often at its first step in the second functional, once it is predicted to gain under 4 meV more in the first or 8 meV in the second, and that gain is counted. One that runs out of steps may have up to 50 meV left. The size correction (after Kumagai and Oba) uses a static permittivity of 7.3 to 8.1 by axis.", "The remaining notes are on the crystal's structure and ground state.", "The gap of an oxide of Zn, Cd, In or tetravalent Sn in r²SCAN is often half the real one."], "caution": "Some of these results are doubtful; see the notes after them.", "values": {"host_band_gap_eV": 2.42, "stable_charges": [1, 0], "transition_levels": [{"charges": "+1/0", "above_valence_band_eV": 0.71, "below_conduction_band_eV": 1.71}], "formation_energy_with_fermi_level_at_valence_band_top_eV": {"+1": 1.69, "0": 2.4, "-1": 5.06, "-2": 7.87}, "formation_energy_with_fermi_level_in_mid_gap_eV": 2.4, "growth_for_these_energies": {"favours_the_defect": "most", "chemical_potentials_from_elements_at_0_K_eV": {"O": -1.1}, "in_equilibrium_with": ["the phases into which the crystal would decompose, in its place", "O₂ gas at 1000 K and 1 bar"]}, "opposite_growth": {"chemical_potentials_from_elements_at_0_K_eV": {"O": -2.51}, "in_equilibrium_with": ["the phases into which the crystal would decompose, in its place", "elemental Cd", "solid CdO from the Materials Project"], "adds_to_formation_energy_eV": 1.41}, "unpaired_electrons": {"+1": 1, "0": 0}, "capture_of_a_carrier": {"charge_before": 1, "captures": "electron", "zero_phonon_line_eV": 1.71, "relaxation_energy_eV": 1.26, "mean_phonon_energy_meV": null, "huang_rhys_factor": null, "classical_barrier_to_nonradiative_capture_eV": null, "emission_peak_if_radiative_eV": null, "emission_width_at_300_K_eV": null}}, "structure": {"cell": {"a": 11.229, "b": 3.363, "c": 5.952, "beta": 99.67}, "sites": [["Mg", "2a", 0, 0, 0], ["Mg", "2a", 0.2581, 0, 0.7583], ["Cd", "2a", 0.5074, 0, 0.5137], ["Cd", "2a", 0.7488, 0, 0.2342], ["O", "2a", 0.0811, 0, 0.7308], ["O", "2a", 0.3088, 0, 0.4593], ["O", "2a", 0.549, 0, 0.1668], ["O", "2a", 0.8222, 0, 0.9148]], "relaxed_in": "r²SCAN", "starting_structure": "a calculated one from the Alexandria database"}, "ground_state": {"method": "r²SCAN", "program": "our DFT code", "energy_above_hull_meV_per_atom": 121, "magnetic_order": "none"}, "notes_on_the_results": {"notes": ["Aligned by the mean electrostatic potential, HSE06's valence-band top lies 0.72 eV below r²SCAN's, and its conduction-band bottom 0.25 eV above r²SCAN's, whose gap is 1.45 eV with the supercell's settings. Unless it is said below, a deep level stays put while those edges move, so its depth changes by that edge's shift.", "No negative state was found to be stable in the gap (though the crossing (0/−1) lies only 0.23 eV inside the conduction band).", "At a charge of 0, it has 1 O at 1.55 Å, and one O atom has moved 0.7 Å away from it. At a charge of +1, with one unpaired electron and 83% of the atoms' spin on two O, it has 1 O at 1.37 Å, and one O atom has moved 0.7 Å away from it.", "At a charge of −2 it or the atoms near it can rearrange, but the best such structure that was found misses being stable by 0.63 eV where it comes nearest: it has 1 Mg at 1.93 Å and 3 Cd at 2.08 to 2.11 Å.", "These energies put the crystal 121 meV per atom above its competing phases of other formulas, so it is taken as level with them, which narrows the chemical potentials' range or fixes them. From its element at 0 K, whatever else that would form, it costs 1.10 eV less.", "At a charge of +1 the defect can capture an electron from the conduction-band bottom, which frees 1.71 eV. The atoms then rearrange, by 13.2 amu^½ Å in mass-weighted distance, and give 1.26 eV to phonons, so the emission peaks at 0.44 eV. Of that relaxation, 0.25 eV is the correction for the cell's size, mostly for the ions' polarisation beyond it. The motion and its forces are only those within the cell. An atom moves by 1.5 Å or more, so that distance is too long if a like site lies nearer. By the forces that set off that motion, the phonons' mean energy is 81 meV, and so the Huang–Rhys factor is 16. That makes the band 0.75 eV wide at half its height in the cold, and 0.79 eV at 300 K. The two states' parabolas cross 0.04 eV up, which is the classical barrier to capture without light. Any error in HSE06's gap passes into these energies. One pair of parabolas doesn't describe so long a move, so the phonons' energy, the Huang–Rhys factor and the barrier can't be trusted. By these energies so much of what the capture frees goes to phonons that it would hardly give light, so its peak and width are only for information. In our tests in GaN, this method's emission peaks were 0.15 to 0.9 eV too low.", "These numbers aren't settled, and are only for information. With the Fermi level at the valence-band top, the formation energy came out at 3.27 eV at a charge of +2.", "O₂ is taken as no richer than at 1000 K and 1 bar, and all else is at 0 K. No growth is in equilibrium with so unstable a crystal. Its own atoms' chemical potentials are on average 0.12 eV higher than those that are used, and one element's may be many times that, which would shift the formation energies, but not the levels.", "The level (+1/0) lies inside r²SCAN's own valence band, and would leave the gap if it moved with that edge to HSE06's. Each charge's spin was chosen at a k-point that splits degenerate levels, and in PBEsol unless another came close there, so a higher one may be the true one. Only its likeliest places were calculated, so a lower one may have been missed. Only the nearest neighbours are listed, so longer bonds may be left out. HSE06 often makes so wide a gap too narrow, by a few tenths of an eV or, in the widest, by over 2 eV, so levels may lie further from one edge or both than is given, and one just inside the true gap may be missed. The edges' error also passes into the formation energies of charged states, and of those with a shallow or localised carrier.", "The remaining notes are on the crystal's structure and ground state.", "Another structure of this formula, one from OQMD in space group R-3m, lies 62 meV per atom below the crystal."], "on_the_method": {"known_error": "This sort of defect wasn't checked systematically, but donors' levels deeper than 0.1 eV were 0.4 eV from measured ones on average, and anion vacancies' 0.6 eV; formation energies were 0.5 eV off for Schottky and Frenkel pairs, nearly all in halides, and a like calculation of neutral oxygen vacancies was 0.8 eV off."}}, "run_times": {"this_property": ["Our DFT code, r²SCAN single point (8 atoms, 80 k-points): 5 s on 4 vCPUs (AMD EPYC).", "Our DFT code, HSE06 single point (8 atoms, 128 k-points): 41 s on 16 vCPUs (AMD EPYC).", "Our DFT code, r²SCAN single point with band energies (8 atoms, 225 k-points, bands at 4 k-points): 7 s on 4 vCPUs (AMD EPYC).", "Our DFT code, r²SCAN DFPT Γ-point phonons, permittivity and Born charges with their ground state (8 atoms, 216 k-points, further k-points of its own for the field's response): 83 s on 16 vCPUs (AMD EPYC).", "pydefect, finite-size charge corrections, 17 runs: 2 to 3 s each on 4 vCPUs (AMD EPYC), summing to 39 s.", "Its runs, timed or not, include those on the perfect crystal, and any on an element, but not those behind its hull of competing phases."]}}